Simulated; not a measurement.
{"formula": "ZrFe2B2", "space_group": "I4/mmm", "property": "plasma frequency and Fermi velocity", "method": {"name": "r²SCAN", "program": "The DFT code and BoltzTraP2 26.3.1", "known_error": "In our tests on 28 metals, its plasma frequencies missed the measured ones by 13% in the median and were mostly too high, most of all in the magnets Fe and FeSn, at 1.7 and 2.6 times the measured."}, "notes": ["BoltzTraP2 interpolated the bands from 338 irreducible k-points. The sums over the Fermi surface are at 300 K, without spin–orbit coupling. The plasma frequency is Drude's, unscreened. All electrons are taken to have one mean free path λ, which isn't calculated. Correlations that make electrons heavier are left out.", "These are the figures of the magnetic order that is given, and can change much with that order.", "The remaining notes are on the crystal's structure and ground state.", "r²SCAN puts the magnetic metals Cr, Fe and Co too low in energy beside many of their compounds, so one that has been made can seem unstable, most of all where that element is among its competing phases.", "r²SCAN can give a metal moments that are too large, or that the real one lacks, and can choose the wrong order."], "values": {"plasma_frequency_eV": 4.33, "rms_fermi_velocity_1e5_m_per_s": 5.13, "resistivity_times_mean_free_path_1e-16_ohm_m2": 14.2, "lowest_plasma_frequency_eV": 3.82, "highest_plasma_frequency_eV": 5.2, "resistivity_times_mean_free_path_along_best_axis_1e-16_ohm_m2": 10.9, "resistivity_times_mean_free_path_along_worst_axis_1e-16_ohm_m2": 16.8, "spin_polarisation_of_current_percent": 45}, "structure": {"cell": {"a": 3.394, "c": 9.26}, "sites": [["Zr", "2a", 0, 0, 0], ["Fe", "4d", 0, 0.5, 0.25], ["B", "4e", 0, 0, 0.4029]], "relaxed_in": "r²SCAN", "starting_structure": "a calculated one from the Open Quantum Materials Database"}, "ground_state": {"method": "r²SCAN", "program": "dft", "energy_above_hull_meV_per_atom": 89, "magnetic_order": "ferromagnetic"}, "notes_on_the_results": {"notes": ["The plasma frequency is 3.82 eV in the ab plane and 5.20 along c, with a root mean square of 4.33.", "The resistivity times λ is 16.8 × 10⁻¹⁶ Ω m² in the ab plane and 10.9 along c, with a harmonic mean of 14.2.", "The mean plasma frequency is 3.69 eV for the majority spin and 2.26 eV for the minority spin, which add in squares. In these sums the two spins have 0.17 and 0.12 states per eV and atom, with root-mean-square velocities of 5.78 and 4.10 × 10⁵ m/s. With one relaxation time, the current's spin polarisation is 45%, in favour of the majority spin."]}, "run_times": {"this_property": ["r²SCAN single point with band energies (5 atoms, 1,728 k-points, bands at 153 k-points, spin-polarised): 14 s on 4 vCPUs (AMD EPYC).", "r²SCAN single point with band energies, 2 runs (5 atoms, 1,728 k-points, spin-polarised): 7 s (bands at 338 k-points) and 9 s (bands at 320 k-points) on 16 vCPUs (AMD EPYC).", "BoltzTraP2, band interpolation and Boltzmann transport, 2 runs (5 atoms, 10 bands): 20 s (338 irreducible k-points) and 22 s (153 irreducible k-points) on 4 vCPUs (Intel Xeon).", "Together these used 8.0 vCPU-minutes."]}}